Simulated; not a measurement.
{"formula": "K5Li2PrF10", "space_group": "Pnma", "property": "relaxed structure and formation energy", "method": {"name": "r²SCAN", "program": "our DFT code", "known_error": "On compounds of trivalent lanthanides with 4f in the core in our tests, it missed measured volumes by 1.5% and five formation enthalpies by 0.1 eV per atom on average. Its competing phases and elements may have used any of our builds. Put on one zero, their energies agreed within 0.13 meV per atom in nine of ten, but about one magnetic run in fifty ended in another state."}, "notes": ["A learned potential took the relaxation's first steps, and DFT finished it. No distortion of lower symmetry was looked for, except any that an order of spins or orbitals brings, so the crystal may be unstable against one.", "The hull is built from a list of measured and predicted phases of these elements, in the same method. Most of those were relaxed by a learned potential and then loosely by DFT, which in a few left the potential's cell as it was.", "A label such as K1 counts that element's sites, in the structure's order.", "The formation energy is relative to bcc K, bcc Li, double hcp Pr and F₂ molecules.", "Our list of phases has no other structure of this formula, so none was compared.", "Pr is calculated as trivalent, with its 4f electrons held in the core, so their moment and levels are left out. Its PAW file is pslibrary's, regenerated with an added f projector that was set by agreement with VASP.", "The gap in r²SCAN is usually too narrow, unless a real 4f level lies inside it."], "structure": {"cell": {"a": 20.516, "b": 7.776, "c": 6.889}, "sites": [["K", "4c", 0.1391, 0.25, 0.0596], ["K", "8d", 0.0435, 0.5214, 0.7465], ["K", "8d", 0.2169, 0.0268, 0.5734], ["Li", "4c", 0.0777, 0.25, 0.4691], ["Li", "4c", 0.3254, 0.25, 0.3386], ["Pr", "4c", 0.3925, 0.25, 0.7589], ["F", "4c", 0.1261, 0.25, 0.6861], ["F", "4c", 0.2393, 0.25, 0.2909], ["F", "4c", 0.2785, 0.25, 0.8084], ["F", "4c", 0.3683, 0.25, 0.1065], ["F", "4c", 0.4826, 0.25, 0.5382], ["F", "4c", 0.4916, 0.25, 0.9541], ["F", "8d", 0.0898, 0.0435, 0.3421], ["F", "8d", 0.1486, 0.5737, 0.9915]], "relaxed_in": "r²SCAN", "before_relaxation": {"source": "a measured one from the Crystallography Open Database", "space_group": "Pnma", "cell": {"a": 20.649, "b": 7.79, "c": 6.925}, "sites": [["K", "4c", 0.1402, 0.25, 0.0596], ["K", "8d", 0.0433, 0.5216, 0.7479], ["K", "8d", 0.2169, 0.0268, 0.574], ["Li", "4c", 0.0776, 0.25, 0.4697], ["Li", "4c", 0.3257, 0.25, 0.3399], ["Pr", "4c", 0.3927, 0.25, 0.7608], ["F", "4c", 0.126, 0.25, 0.6861], ["F", "4c", 0.2403, 0.25, 0.2911], ["F", "4c", 0.2804, 0.25, 0.8087], ["F", "4c", 0.3686, 0.25, 0.1066], ["F", "4c", 0.4814, 0.25, 0.5423], ["F", "4c", 0.4915, 0.25, 0.9536], ["F", "8d", 0.0901, 0.0425, 0.3422], ["F", "8d", 0.1481, 0.5743, 0.9941]]}}, "values": {"formation_energy_eV_per_atom": -3.338, "energy_above_hull_meV_per_atom": 0, "band_gap_eV": 7.49, "gap_is_direct": true, "least_direct_gap_eV": 7.49, "density_g_per_cm3": 3.27, "volume_Å3_per_atom": 15.26, "magnetic_order_without_4f_moments": "none", "dimensions_of_bonding": 3, "is_polar": false, "nearest_neighbours_Å": {"Li–F": 1.79, "Pr–F": 2.36, "K–F": 2.57}, "neighbours": {"K1": "8 F (6 at 2.57 to 2.72 and 2 at 3.28 to 3.34 Å) and 1 Li at 3.09 Å", "K2": "9 F at 2.71 to 2.99 Å and 1 Li at 2.93 Å", "K3": "9 F at 2.65 to 3.30 Å and 2 Li at 2.95 and 3.25 Å", "Li1 and Li2": "4 F at 1.79 to 1.84 Å [LiF₄ tetrahedron, angles 99 to 121°]", "Pr": "8 F at 2.36 to 2.45 Å [PrF₈ triangular dodecahedron]", "F1 and F2": "1 Li at 1.79 to 1.80 Å and 5 K at 2.59 to 2.77 Å", "F3 and F5": "1 Pr at 2.36 to 2.39 Å and 5 K (4 at 2.69 to 2.87 and 1 at 3.28 to 3.34 Å)", "F4, F6 and F7": "1 Li at 1.83 to 1.84 Å, 1 Pr at 2.38 to 2.45 Å and 4 K at 2.71 to 3.06 Å", "F8": "1 Li at 1.81 Å, 1 Pr at 2.45 Å and 4 K (3 at 2.57 to 2.84 and 1 at 3.30 Å)"}, "shortest_distances_of_other_pairs_Å": {"Li–Pr": 3.21, "K–K": 3.47, "K–Pr": 3.75}, "lowest_mixture_of_other_formulas": [{"formula": "KF", "space_group": "Fm-3m", "share_of_atoms": 0.444, "formation_energy_eV_per_atom": -2.929, "structure_is_from": "the Materials Project"}, {"formula": "KPrF4", "space_group": "Pnma", "share_of_atoms": 0.333, "formation_energy_eV_per_atom": -3.982, "structure_is_from": "the Materials Project"}, {"formula": "LiF", "space_group": "Fm-3m", "share_of_atoms": 0.222, "formation_energy_eV_per_atom": -3.171, "structure_is_from": "the Materials Project"}], "energy_above_that_mixture_meV_per_atom": -4}, "measured": ["Measured at 295 K: a = 20.649 Å, b = 7.790 Å and c = 6.925 Å (Gagor, Acta Crystallographica E, 2009; COD 2224053). The relaxed volume is 1.3% smaller. In the measured cell, the relaxed fractional coordinates put every atom within 0.04 Å of its measured place.", "Measured: volume 15.47 Å³/atom (295 K, diffraction)."], "notes_on_the_results": {"notes": ["Through its 4 F, Li1 shares corners with 3 Pr. Through its 4 F, Li2 shares an edge with 1 Pr, and a corner with 1 Pr. Through its 8 F, Pr shares an edge with 1 Li, and corners with 4 Li. That count leaves out K.", "The relaxed crystal is itself among the listed phases, one from the Materials Project, and the Materials Project or the COD lists a sample in its space group.", "Holding 4f in the core leaves false steps in formation energy from one lanthanide to the next. The energy above the hull mostly cancels these steps. A frozen 4f shell overstates the lanthanides' contraction. In our r²SCAN tests against measured cells, insulators' volumes were typically 2% too large with Pr or Nd and 1 to 2% too small with Dy to Tm, against 0.5% too large with Y, La or Lu. Pr's filled 4f level can really lie above the anions' bands, and narrow the gap greatly. Pr₂O₃'s measured optical gap is 3.9 eV (quoted by Boust et al., arXiv:2110.00400), while in our test HSE06 gave 5.3 with Pr's 4f shell frozen.", "No moments survive from a start with parallel spins.", "The band gap is direct, at Γ."]}, "run_times": {"relaxation_and_ground_state": ["The learned potential PET-OMat, first guess at the structure, which DFT may not use (72 atoms): 14 s on 4 vCPUs (AMD EPYC).", "Our DFT code, r²SCAN single point, 2 runs (72 atoms): 17 s (12 k-points, spin-polarised) and 51 s (40 k-points) on 16 vCPUs.", "Our DFT code, r²SCAN relaxation (72 atoms, 12 k-points, 5 steps): 31 s on 16 vCPUs (Intel Xeon).", "Our DFT code, r²SCAN single point with band energies, 2 runs (72 atoms, 12 k-points): 26 s (bands at 4 k-points) and 99 s (bands at 48 k-points) on 16 vCPUs (Intel Xeon).", "Together these used 61 vCPU-minutes."]}}